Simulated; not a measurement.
{"formula": "YTiSi2O7", "space_group": "C2", "property": "lattice thermal conductivity", "of": {"temperature_K": 600}, "method": {"name": "the phonons' Boltzmann equation with three-phonon, four-phonon and isotope scattering but none by spins, and wave-like tunnelling between branches, on forces from r²SCAN+U", "program": "The DFT code, phono3py 4.13 and FourPhonon 1.3, with our own scripts for the force constants", "known_error": "In our test of r²SCAN near 300 K on 44 crystals that are bonded in three dimensions, it lay typically 13% above single crystals' measured values and 50% above polycrystals', and one in ten was off by a factor of 2. None of those was a metal or a magnet, or held hydrogen."}, "notes": ["The crystal is taken as perfectly ordered, and any mixing of its elements on one kind of site, as in a solid solution, would usually lower the conductivity, and greatly if their masses differ widely.", "The conductivity is a mean over directions, for the perfect lattice as it is at 0 K, whether or not that survives to this temperature.", "The force constants were fitted to the forces in 142 randomly displaced supercells, with Born charges found by perturbation theory with PBEsol+U, on the crystal as relaxed in that, with a U of 4 eV on Ti.", "The forces are those of the ferromagnetic state that was calculated, at 0 K. Heat that the spins carry is left out, and so is their scattering of phonons. That scattering would lower the lattice's part, above all where the spins are disordered. In our test at 300 K, MnF₂, MnO and MnTe, and NiO and Fe₂O₃ with a U, came out at 0.7 to 1.4 times their measured conductivities, but Cr₂O₃ at 3.4 times.", "The strongest bonds set the cubic forces' share, which says little of a loosely held atom.", "The carriers' medians are weighted by the heat that each mode carries, and that of the free path needn't be the product of the other two. These medians follow whichever modes still carry the heat, so more scattering can raise them.", "Branches are counted from the lowest at each wavevector.", "The phonons' mesh has 770 wavevectors, and a listed mode's share of the heat is that of all its equivalent wavevectors together. The modes nearest Γ also stand for the longer waves that the mesh misses, so their shares, and those of the lowest frequencies, depend on the mesh.", "Tunnelling between branches is in the conductivity, and is left out of the shares of the heat and of the medians.", "An element's sites are numbered in the order in which the structure lists them.", "The heat capacity and the diffusivity too are the vibrations' alone.", "Wavevectors q are in the reciprocal axes of the conventional cell.", "The remaining notes are on the crystal's structure and ground state.", "r²SCAN+U can choose the wrong magnetic order, or give one to a crystal that really has none.", "A U can give moments to a compound with one d electron that really has none, as it does the metal SrVO₃, and VO₂, whose ions really pair."], "caution": "The crystal's structure or ground state is in some doubt; see the notes after the results.", "structure": {"cell": {"a": 6.653, "b": 8.604, "c": 4.641, "beta": 100.57}, "sites": [["Y", "2a", 0, 0, 0], ["Ti", "2a", 0, 0.614, 0], ["Si", "4c", 0.2206, 0.293, 0.4142], ["O", "2b", 0, 0.2433, 0.5], ["O", "4c", 0.1187, 0.8003, 0.2797], ["O", "4c", 0.2104, 0.453, 0.228], ["O", "4c", 0.2354, 0.6463, 0.791]], "relaxed_in": "r²SCAN+U (U = 1.4 eV on Ti)", "starting_structure": "a calculated one from the Alexandria database"}, "values": {"conductivity_W_per_m_K": 3.8, "conductivity_by_axis_W_per_m_K": {"a": 4.4, "b": 3.0, "c": 3.9}, "isotopically_pure_conductivity_W_per_m_K": 3.8, "conductivity_in_100_nm_grains_W_per_m_K": 3.1, "conductivity_by_axis_within_one_100_nm_grain_W_per_m_K": {"a": 3.7, "b": 2.4, "c": 3.1}, "frequency_below_which_heat_is_carried_in_100_nm_grains_cm-1": {"50%": 91, "90%": 378}, "percent_of_heat_by_the_lowest_three_branches_in_100_nm_grains": 71, "lattice_thermal_diffusivity_mm2_per_s": 1.2, "isochoric_heat_capacity_MJ_per_m3_K": 3.07, "heat_carriers": {"median_free_path_nm": 16, "median_speed_km_per_s": 3.5, "median_lifetime_ps": 3.7, "percent_of_heat_capacity_that_carries_half_the_heat": 0.68}, "frequency_below_which_heat_is_carried_cm-1": {"50%": 78, "90%": 321}, "percent_of_heat_by_frequency_cm-1": {"0 to 100": 63, "100 to 200": 20, "200 to 300": 6, "300 to 400": 4, "400 to 500": 2, "500 to 600": 2, "over 600": 4}, "percent_of_heat_by_branch": {"1": 25, "2": 29, "3": 23, "4": 3, "5": 2, "6": 1, "7 to 33": 18}, "modes_that_carry_the_most_heat": [{"branch": 3, "at": "q = (0, 0, 1/11)", "equivalent_wavevectors": 2, "frequency_cm-1": 50, "speed_km_per_s": 7.3, "lifetime_ps": 21, "percent_of_heat": 4.7}, {"branch": 1, "at": "q = (0, 1/5, 1/11)", "equivalent_wavevectors": 4, "frequency_cm-1": 33, "speed_km_per_s": 3.4, "lifetime_ps": 30, "percent_of_heat": 2.9}, {"branch": 3, "at": "q = (0, 1/5, 0)", "equivalent_wavevectors": 2, "frequency_cm-1": 56, "speed_km_per_s": 6.9, "lifetime_ps": 11, "percent_of_heat": 2.8}, {"branch": 3, "at": "q = (1/7, 0, 0)", "equivalent_wavevectors": 2, "frequency_cm-1": 66, "speed_km_per_s": 8.8, "lifetime_ps": 6.4, "percent_of_heat": 2.4}, {"branch": 2, "at": "q = (0, 1/5, 1/11)", "equivalent_wavevectors": 4, "frequency_cm-1": 44, "speed_km_per_s": 5.2, "lifetime_ps": 10.0, "percent_of_heat": 2.2}, {"branch": 3, "at": "q = (1/7, 1/5, 0)", "equivalent_wavevectors": 4, "frequency_cm-1": 86, "speed_km_per_s": 7.8, "lifetime_ps": 3.7, "percent_of_heat": 1.9}, {"branch": 1, "at": "q = (1/7, 0, 0)", "equivalent_wavevectors": 2, "frequency_cm-1": 31, "speed_km_per_s": 4.7, "lifetime_ps": 18, "percent_of_heat": 1.9}, {"branch": 2, "at": "q = (1/7, 0, −1/11)", "equivalent_wavevectors": 2, "frequency_cm-1": 34, "speed_km_per_s": 3.9, "lifetime_ps": 28, "percent_of_heat": 1.9}], "heat_capacity_weighted_anharmonic_linewidth_percent_of_frequency": 3.4, "cubic_forces_at_classical_thermal_displacements_percent_of_harmonic": 19, "four_phonon_percent_of_heat_carrying_phonons_scattering": 10, "tunnelling_percent_of_conductivity": 16}, "ground_state": {"method": "r²SCAN+U", "program": "dft", "energy_above_hull_meV_per_atom": 0, "magnetic_order": "ferromagnetic", "kind_of_order_is_decided_in_this_method": false}, "notes_on_the_results": {"notes": ["The conductivity would be 10% higher without four-phonon scattering, and unchanged in the relaxation-time approximation.", "Our own correction for the longest sound waves, which phono3py's mesh samples poorly, gives 12% of the conductivity.", "The grains' walls are taken to scatter every phonon. The conductivity in grains includes 0.62 W/(m K) of tunnelling, which was calculated again with the walls' scattering added to the modes' widths. The values by axis within one grain include tunnelling.", "Tunnelling isn't calculated again for the mean values without four-phonon scattering and with one isotope of each element, but is held at 0.62 W/(m K).", "By the fitted force constants, the lowest optical mode at Γ is 125 cm⁻¹, moving the atoms mostly along c, with 62% of its kinetic energy on Y, 22% on Ti and 13% on O; and the lowest mode of the waves that double the cell, at q = (1/2, 1/2, 0), is 69 cm⁻¹, with 53% of its kinetic energy on Y, 26% on O (11% on O2) and 11% on Si. A mode can be low because its atoms are heavy, so these shares needn't show which atom is held most loosely.", "A separate calculation of its harmonic spectrum, by frozen waves, found no imaginary mode at its own wavevectors.", "The remaining notes are on the crystal's structure and ground state.", "The magnetic order is undecided, since the lowest states are too close to rank with confidence.", "The gap depends on the order: in r²SCAN+U and on the same k-points, another state, with opposed spins and no net moment, has a gap that is 0.08 eV wider."]}, "run_times": {"this_property": ["Drawing of randomly displaced supercells: 2 s on 4 vCPUs (AMD EPYC).", "r²SCAN+U single point, 120 runs (spin-polarised): from 8 s (33 atoms, 12 k-points) to 58 s (55 atoms, 12 k-points) on 16 vCPUs, summing to 52 min.", "r²SCAN+U single point, 26 runs (spin-polarised): from 37 s to 87 s (both of those: 33 atoms, 2×2×2 k-mesh) on 4 vCPUs (Intel Xeon), summing to 21 min.", "PBEsol+U single point, 5 runs (11 atoms, spin-polarised): from 14 s (48 k-points, light settings) to 46 s (324 k-points) on 4 vCPUs (Intel Xeon), summing to 1.8 min.", "PBEsol+U search for the lowest filling of the orbitals, 2 runs (11 atoms, 24 k-points, spin-polarised, light settings): 10 to 39 s each on 4 vCPUs (Intel Xeon).", "PBEsol+U relaxation (11 atoms, 75 k-points, spin-polarised, 6 steps): 31 s on 4 vCPUs (Intel Xeon).", "PBEsol+U single point with band energies, 2 runs (11 atoms, 324 k-points, spin-polarised): 16 s (bands at 44 k-points) and 30 s (bands at 146 k-points) on 16 vCPUs (Intel Xeon).", "PBEsol+U DFPT permittivity and Born charges with their ground state (11 atoms, 75 k-points, further k-points of its own for the field's response, spin-polarised): 36 s on 16 vCPUs (Intel Xeon).", "phono3py and FourPhonon, phonon Boltzmann transport with three-phonon scattering and randomly sampled four-phonon processes, after a fit of force constants to given forces (11 atoms, 770 three-phonon q-points): 6.4 min on 16 vCPUs (Intel Xeon).", "Together these used 18 vCPU-hours."]}}